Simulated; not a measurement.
{"formula": "CoNi3Si8", "space_group": "Pm-3m", "property": "core-level shift in X-ray photoemission", "of": {"line": "Co 2p", "reference": "CoTe₂, in space group 164"}, "method": {"name": "r²SCAN without spin–orbit coupling, with a core electron lifted to the Fermi level on one atom in a supercell of 48 atoms, and the valence electrons relaxed (ΔSCF). Our own script subtracts the reference crystal's result", "program": "VASP 6.6.1", "known_error": "In our tests on 43 lines of metals it missed the measured shifts by 0.3 eV on average, and Pd's and Pt's in intermetallics were about 0.6 too high."}, "notes": ["A positive shift is a higher binding energy than the reference's. The initial-state part is from the level's depth in the ground state, and the screening part is positive where the hole is screened less well than in the reference. Satellites, vibrations and surfaces are left out.", "The level's depth is from the crystal's own cell, and the screening part from two runs of the supercell with the same settings, with the hole and without. There the hole's atom is a species of its own, and the others may have softer PAW files.", "The reference was calculated at its structure as relaxed in r²SCAN+rVV10."], "structure": {"cell": {"a": 5.351}, "sites": [["Co", "1a", 0, 0, 0], ["Ni", "3c", 0, 0.5, 0.5], ["Si", "8g", 0.2481, 0.2481, 0.2481]], "relaxed_in": "r²SCAN", "starting_structure": "an ordered model of a disordered alloy, made by putting other elements into a structure from the Materials Project or the Crystallography Open Database and relaxing it with the learned potential PET-OMat"}, "values": {"binding_energy_from_the_fermi_level_eV": 779.34, "binding_energy_shift_eV": 1.28, "initial_state_part_eV": 1.17, "screening_part_eV": 0.12, "counted_from": "the Fermi level", "reference_counted_from": "the Fermi level"}, "ground_state": {"method": "r²SCAN", "program": "our DFT code", "energy_above_hull_meV_per_atom": 0, "magnetic_order": "none"}, "run_times": {"this_property": ["VASP, r²SCAN ground state with its core levels, 2 runs: 65 s (12 atoms, 9×9×9 k-mesh) and 1.9 min (3 atoms, 3,600 k-points) on 16 vCPUs (AMD EPYC).", "VASP, r²SCAN ΔSCF core-level binding energy from a ground state and a core-hole run, 2 runs: 7.4 min (48 atoms, 32 k-points) and 18 min (54 atoms, 25 k-points) on 16 vCPUs (AMD EPYC).", "Together these used 7.6 vCPU-hours.", "Its runs, timed or not, include those on its reference."]}}